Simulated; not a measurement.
{"formula": "CaCoPtGe2", "space_group": "I-4m2", "property": "altermagnetism and spin splitting", "method": {"name": "r²SCAN", "program": "dft", "known_error": "Its classing of a given order agreed with a second analysis for all 137 antiferromagnets in our tests, so it is as sure as the calculated order and structure."}, "notes": ["In the calculated order, spins are opposed in all of the Co–Co pairs at 4.15 Å and in none at 5.87 Å. The real crystal's pattern can be another.", "The values leave out spin–orbit coupling.", "The remaining notes are on the crystal's structure and ground state.", "r²SCAN puts the magnetic metals Cr, Fe and Co too low in energy beside many of their compounds, so one that has been made can seem unstable, most of all where that element is among its competing phases.", "r²SCAN can give a metal moments that are too large, or that the real one lacks, and can choose the wrong order."], "structure": {"cell": {"a": 4.152, "c": 10.251}, "sites": [["Ca", "2a", 0, 0, 0], ["Co", "2c", 0, 0.5, 0.25], ["Pt", "2d", 0, 0.5, 0.75], ["Ge", "4e", 0, 0, 0.3742]], "relaxed_in": "r²SCAN", "starting_structure": "a calculated one from the Alexandria database"}, "values": {"is_altermagnet": false, "largest_spin_moment_within_a_sphere_μB": 1.43}, "ground_state": {"method": "r²SCAN", "program": "dft", "energy_above_hull_meV_per_atom": 7, "magnetic_order": "antiferromagnetic"}, "notes_on_the_results": {"notes": ["It isn't an altermagnet, since a translation takes one spin's atoms to the other's, which makes the two spins' bands the same at every k-point. None of the orders that were searched is one."]}}